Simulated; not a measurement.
{"formula": "Cs2PaUSe4", "space_group": "P2/m", "property": "altermagnetism and spin splitting", "method": {"name": "r²SCAN+rVV10", "program": "dft", "known_error": "Its classing of a given order agreed with a second analysis for all 137 antiferromagnets in our tests, so it is as sure as the calculated order and structure."}, "notes": ["These values belong to the calculated collinear order, which may well not be the real one, and another order would have others.", "The values leave out spin–orbit coupling.", "The remaining notes are on the crystal's structure and ground state.", "Few compounds of Pa have been made, so a missing competing phase is likelier than usual.", "A partly filled 5f shell has several states in r²SCAN, and a calculation can end in one that is up to 0.1 eV per atom above the lowest, with another gap and another ranking of the magnetic orders.", "The moments on protactinium and uranium are the spins alone, without the orbital moment, which opposes the spin and is usually as large or larger. The real moments on protactinium and uranium, and their order, may be quite different, or they may vanish.", "r²SCAN puts the filled 5f levels of protactinium and uranium too high and the empty ones too low, which can close a gap.", "r²SCAN+rVV10 can give a metal moments that are too large, or that the real one lacks, and can choose the wrong order."], "caution": "The crystal's structure or ground state is in some doubt; see the notes after the results.", "structure": {"cell": {"a": 7.347, "b": 4.203, "c": 8.805, "beta": 105.8}, "sites": [["Cs", "1a", 0, 0, 0], ["Cs", "1e", 0.5, 0.5, 0], ["Pa", "1f", 0, 0.5, 0.5], ["U", "1g", 0.5, 0, 0.5], ["Se", "2m", 0.2291, 0, 0.6939], ["Se", "2n", 0.2644, 0.5, 0.3061]], "relaxed_in": "r²SCAN+rVV10", "starting_structure": "a calculated one from the Alexandria database"}, "values": {"is_altermagnet": false, "largest_spin_moment_within_a_sphere_μB": 2.65}, "ground_state": {"method": "r²SCAN+rVV10", "program": "dft", "energy_above_hull_meV_per_atom": 4, "magnetic_order": "antiferromagnetic", "kind_of_order_is_decided_in_this_method": false}, "notes_on_the_results": {"notes": ["In the calculated order, spins are parallel out to 8.46 Å, and opposed in all of the Pa–Pa pairs at 8.81 Å and in all of the U–U pairs at 8.81 Å. The real crystal's pattern can be another.", "It isn't an altermagnet, since a translation takes one spin's atoms to the other's, which makes the two spins' bands the same at every k-point. None of the orders that were searched is one.", "The remaining notes are on the crystal's structure and ground state.", "The magnetic order is undecided, since the lowest states are too close to rank with confidence."]}}